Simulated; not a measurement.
{"formula": "NaFeZr2F11", "space_group": "C2/m", "property": "phonon spectrum", "method": {"name": "harmonic phonons by finite displacements in r²SCAN+U", "program": "Our DFT code for the forces and phonopy 4.13 for the interpolation, with our own scripts for the force constants and sums", "known_error": "In our tests of r²SCAN, 11 of 136 crystals with a measured structure had an imaginary mode, and in 7 crystals whose lowest mode was at 20i to 73i cm⁻¹, VASP's lay within 9 cm⁻¹ of it."}, "notes": ["The force constants are from frozen waves at 8 distinct wavevectors, on a superlattice that is at least 11 Å across.", "Its magnetic state has less symmetry than its space group, as has any distortion that comes with it, which can split modes, and where it makes two kinds of one named point, the softer is listed.", "The LO–TO splitting is from Born charges and ε∞ found by perturbation theory in our DFT code with PBEsol+U, on the crystal as relaxed in PBEsol+U, with a U of 3.5 eV on Fe, so the longitudinal modes and the highest frequency are less sure than the rest.", "The optical frequencies at Γ are without the shift of the longitudinal modes.", "The zone's boundary is listed only where a wave doubles the cell.", "The dispersion's lines are in the reciprocal axes of the conventional cell, and run from Γ up to the wave that doubles the primitive cell. A point with * is interpolated, which is least sure for the lowest branches, and can make a real mode imaginary. At ζ = 0 the longitudinal modes have their shift for that direction. The moments make some equivalent directions unlike. Each line is only one of those, and its indices don't say which.", "A negative frequency is an imaginary one.", "Wavevectors q are in the reciprocal axes of the conventional cell.", "The remaining notes are on the crystal's structure and ground state.", "In our tests on five chlorides and bromides, the gap in r²SCAN with a U was up to 1.5 eV too narrow. We have tested no fluoride, whose gap may be several eV too narrow.", "r²SCAN+U can choose the wrong magnetic order, or give one to a crystal that really has none."], "caution": "Some of these results are doubtful; see the notes after them.", "values": {"has_imaginary_modes": true, "most_imaginary_frequency_cm-1": -64, "most_imaginary_at": "q = (1/2, 1/2, 1/2)", "highest_frequency_cm-1": 670, "optical_frequencies_at_gamma_cm-1": [-57, 18, 48, 74, 79, 84, 106, 115, 123, 133, 138, 143, 169, 177, 189, 201, 206, 207, 208, 219, 221, 238, 240, 258, 285, 288, 298, 325, 345, 390, 392, 407, 442, 450, 451, 459, 489, 514, 548, 581, 608, 627], "highest_longitudinal_frequency_at_gamma_cm-1": 670, "frequencies_at_zone_boundary_cm-1": {"q = (1/2, 1/2, 1/2)": [-64, 46, 60, 71, 74, 81, 83, 87, 104, 106, 130, 130, 138, 139, 160, 164, 178, 201, 202, 205, 208, 211, 215, 220, 235, 240, 274, 286, 289, 295, 299, 328, 393, 404, 412, 420, 458, 477, 482, 519, 548, 560, 594, 620, 630], "q = (1/2, 1/2, 0)": [-58, 28, 63, 66, 67, 73, 86, 109, 110, 110, 114, 128, 131, 136, 143, 148, 175, 180, 194, 195, 207, 211, 221, 228, 230, 262, 262, 271, 287, 298, 336, 346, 379, 396, 410, 447, 460, 464, 482, 521, 532, 537, 613, 614, 638], "q = (1, 0, 0)": [-56, 32, 40, 43, 66, 90, 90, 96, 106, 116, 116, 117, 127, 135, 152, 157, 173, 183, 190, 194, 198, 207, 217, 229, 232, 240, 257, 287, 298, 329, 330, 347, 390, 395, 407, 450, 456, 459, 490, 505, 524, 566, 572, 618, 630], "q = (1, 0, 1/2)": [-41, 35, 45, 84, 87, 88, 104, 104, 106, 117, 124, 128, 128, 134, 147, 150, 151, 169, 188, 195, 209, 210, 216, 219, 254, 277, 283, 289, 290, 305, 310, 327, 388, 403, 405, 441, 442, 460, 489, 517, 540, 555, 580, 612, 646], "q = (0, 0, 1/2)": [-34, 31, 38, 51, 53, 59, 77, 85, 88, 98, 120, 127, 137, 148, 155, 160, 164, 190, 202, 210, 211, 214, 225, 235, 248, 269, 271, 272, 279, 305, 322, 324, 386, 402, 439, 440, 441, 460, 487, 489, 516, 593, 595, 621, 636]}, "dispersion_cm-1": {"(ζ, 0, 0)": {"ζ = 0": [-57, 0, 0, 0, 18, 49, 74, 79, 84, 108, 115, 123, 133, 138, 143, 169, 177, 189, 201, 206, 207, 219, 221, 238, 238, 250, 258, 287, 288, 299, 325, 345, 390, 392, 407, 442, 450, 451, 459, 513, 514, 581, 608, 616, 670], "ζ = 1/2*": [-55, 30, 31, 38, 66, 68, 76, 100, 103, 106, 110, 126, 130, 136, 138, 142, 175, 175, 192, 197, 210, 214, 219, 235, 239, 258, 277, 289, 292, 293, 329, 346, 389, 394, 408, 450, 453, 456, 463, 509, 528, 554, 602, 619, 651], "ζ = 1": [-56, 32, 40, 43, 66, 90, 90, 96, 106, 116, 116, 117, 127, 135, 152, 157, 173, 183, 190, 194, 198, 207, 217, 229, 232, 240, 257, 287, 298, 329, 330, 347, 390, 395, 407, 450, 456, 459, 490, 505, 524, 566, 572, 618, 630]}, "(0, ζ, 0)": {"ζ = 0": [-57, 0, 0, 0, 18, 48, 74, 79, 84, 106, 116, 123, 133, 138, 169, 177, 180, 189, 201, 207, 208, 212, 219, 221, 238, 240, 258, 285, 293, 298, 325, 349, 390, 393, 407, 442, 450, 459, 489, 514, 548, 581, 586, 608, 627], "ζ = 1/2*": [-60, 38, 51, 65, 72, 76, 94, 96, 102, 107, 112, 127, 133, 141, 150, 158, 184, 188, 200, 201, 206, 216, 216, 219, 232, 235, 237, 265, 297, 316, 335, 348, 379, 395, 409, 446, 453, 481, 488, 521, 543, 552, 586, 618, 626], "ζ = 1": [-56, 32, 40, 43, 66, 90, 90, 96, 106, 116, 116, 117, 127, 135, 152, 157, 173, 183, 190, 194, 198, 207, 217, 229, 232, 240, 257, 287, 298, 329, 330, 347, 390, 395, 407, 450, 456, 459, 490, 505, 524, 566, 572, 618, 630]}, "(0, 0, ζ)": {"ζ = 0": [-45, 0, 0, 0, 18, 57, 74, 79, 84, 107, 115, 123, 138, 143, 152, 169, 177, 194, 201, 206, 207, 215, 221, 228, 238, 241, 258, 288, 293, 325, 330, 345, 390, 392, 434, 442, 450, 451, 488, 494, 514, 581, 608, 616, 631], "ζ = 1/4*": [-39, 27, 30, 33, 57, 68, 68, 80, 90, 98, 100, 130, 141, 144, 154, 164, 169, 194, 199, 200, 207, 216, 227, 236, 248, 252, 258, 286, 287, 313, 328, 334, 389, 397, 437, 442, 444, 457, 487, 491, 515, 585, 603, 619, 634], "ζ = 1/2": [-34, 31, 38, 51, 53, 59, 77, 85, 88, 98, 120, 127, 137, 148, 155, 160, 164, 190, 202, 210, 211, 214, 225, 235, 248, 269, 271, 272, 279, 305, 322, 324, 386, 402, 439, 440, 441, 460, 487, 489, 516, 593, 595, 621, 636]}}, "density_of_states": {"bin_width_cm-1": 40, "percent_of_modes": [2, 8, 11, 11, 8, 11, 6, 7, 3, 4, 4, 6, 3, 4, 2, 5, 1], "percent_imaginary": 2.2}, "mean_frequency_cm-1": null, "zero_point_energy_meV_per_atom": null, "vibrational_entropy_J_per_K_mol_atoms": null, "isochoric_heat_capacity_J_per_K_mol_atoms": null}, "structure": {"cell": {"a": 9.152, "b": 6.764, "c": 7.823, "beta": 116.49}, "sites": [["Na", "2a", 0, 0, 0], ["Fe", "2c", 0, 0, 0.5], ["Zr", "4i", 0.4948, 0, 0.7654], ["F", "2d", 0, 0.5, 0.5], ["F", "4g", 0, 0.3294, 0], ["F", "4i", 0.2457, 0, 0.6514], ["F", "4i", 0.267, 0, 0.1068], ["F", "8j", 0.0188, 0.2078, 0.3094]], "relaxed_in": "r²SCAN+U (U = 2.5 eV on Fe)", "starting_structure": "a measured one from the Crystallography Open Database"}, "ground_state": {"method": "r²SCAN+U", "program": "our DFT code", "energy_above_hull_meV_per_atom": 3, "magnetic_order": "antiferromagnetic", "kind_of_order_is_decided_in_this_method": false}, "notes_on_the_results": {"notes": ["There are imaginary modes at 8 of the 8 wavevectors that were calculated. The lowest calculated mode is 64i cm⁻¹ at q = (1/2, 1/2, 1/2). It has 89% of its kinetic energy on Na and 11% on F, and moves the atoms mostly along c. Na moves furthest. So the crystal would distort at 0 K, unless zero-point motion prevents it. Heat can make such a structure stable, which harmonic phonons can't show.", "The sums over the modes don't count as values, since they need every mode to be real. With every imaginary mode, which is 2.2% of all, taken as a real one of the same size, the sums over the zone give a mean frequency of 266 cm⁻¹, a zero-point energy of 49.5 meV per atom, and at 298 K an entropy of 27.0 and a heat capacity of 21.1 J/(K·mol of atoms). The lowest gap in the spectrum runs from 349 to 379 cm⁻¹.", "The forces are those of its calculated antiferromagnetic order at 0 K.", "The remaining notes are on the crystal's structure and ground state.", "The magnetic order is undecided, since the lowest states are too close to rank with confidence.", "The gap depends on the order: in r²SCAN+U and on the same k-points, another state, with a net moment of 4.0 μB per formula unit, has a gap that is 0.05 eV narrower."]}, "run_times": {"this_property": ["Our DFT code, r²SCAN+U single point, 226 runs (spin-polarised): from 28 s (30 atoms, 48 k-points) to 2.5 min (60 atoms, 24 k-points) on 16 vCPUs, summing to 4.5 h.", "Our DFT code, PBEsol+U single point, 3 runs (30 atoms, spin-polarised): from 9 s (24 k-points) to 31 s (96 k-points) on 16 vCPUs (AMD EPYC), summing to 51 s.", "Our DFT code, PBEsol+U search for the lowest filling of the orbitals (30 atoms, 6 k-points, spin-polarised, light settings): 4.1 min on 4 vCPUs (AMD EPYC).", "Our DFT code, PBEsol+U relaxation (30 atoms, 24 k-points, spin-polarised, 6 steps): 23 s on 16 vCPUs (AMD EPYC).", "Our DFT code, PBEsol+U single point with band energies, 2 runs (30 atoms, 96 k-points, spin-polarised): 29 s (bands at 29 k-points) and 56 s (bands at 114 k-points) on 16 vCPUs (AMD EPYC).", "Our DFT code, PBEsol+U DFPT permittivity and Born charges with their ground state (30 atoms, 24 k-points, further k-points of its own for the field's response, spin-polarised): 2.2 min on 16 vCPUs (AMD EPYC).", "phonopy, phonon spectrum and thermal properties from given force constants (15 atoms): 19 s on 4 vCPUs (Intel Xeon).", "phonopy, phonon density of states from given force constants (15 atoms): 7 s on 4 vCPUs (Intel Xeon).", "phonopy, phonon dispersion from given force constants (15 atoms): 2 s on 4 vCPUs (Intel Xeon).", "Together these used 74 vCPU-hours."]}}